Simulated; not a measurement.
{"formula": "Tl2AgCo3F12", "space_group": "R-3m", "property": "orbital make-up of the electronic states", "method": {"name": "r²SCAN+U (U = 2.3 eV on Co), with Löwdin's projections of the states", "program": "our DFT code", "known_error": "In our tests on eleven compounds of Cr to Ni, VASP's U, which acts on other orbitals than our DFT code's, gave the d states 1 to 9 points more of the valence edge, in one made the lowest empty state another band's, and moved the d states' centre up by up to 0.4 eV and the anion's p down by up to 0.6 in the five where those were compared, while another choice of orbitals often changes a share by 10 to 60% of itself."}, "notes": ["Our DFT code projects the states on free atoms' orbitals, made orthogonal by Löwdin's method, and our own script averages over energy, so counts and shares are approximate.", "A shell's centre is the mean energy of the middle 80% of its filled states, over all its element's atoms, and its marks are the means around their 10% and 90% points. Its count includes its share of the bonds, so a formally empty shell has one too.", "What a shell has below the lowest energy that is counted, as in the 2s bands of N, O and F, is left out, so its count can be short.", "Energies are from the valence-band top, and states are counted down to −12 eV, or −17 for Tl 6s. A shell may have gaps between its marks, so its centre is a mean and needn't be a level. Weight in a distant band can pull a mark far out, and the centre too.", "The U lowers the filled states of the shell that it acts on and raises the empty ones, so these figures depend on its size.", "The shares of the highest filled and the lowest empty state are means over any states that are degenerate with them. Those within 0.3 eV can differ, since a flatter band nearby can outweigh that state.", "The rest of the states lies in shells that aren't named, such as most elements' outer s, or in no orbital, as between the atoms. Most metals' empty p shells aren't projected on, so their neighbours' counts and shares take in part of that weight.", "These states are calculated without spin–orbit coupling, which would split Tl 6p.", "The remaining notes are on the crystal's structure and ground state.", "In our tests on five chlorides and bromides, the gap in r²SCAN with a U was up to 1.5 eV too narrow. We have tested no fluoride, whose gap may be several eV too narrow.", "With spin–orbit coupling a gap in r²SCAN+U is usually too narrow, so it needn't be nearer the real one than the gap without.", "r²SCAN+U can choose the wrong magnetic order, or give one to a crystal that really has none."], "caution": "The crystal's structure or ground state is in some doubt; see the notes after the results.", "values": {"filled_shells": {"Tl 6s": {"electrons_per_atom": 1.9, "centre_eV": -2.29, "lower_mark_eV": -5.0, "upper_mark_eV": -1.0}, "Tl 6p": {"electrons_per_atom": 0.4, "centre_eV": -3.63, "lower_mark_eV": -5.6, "upper_mark_eV": -1.6}, "Ag 4d": {"electrons_per_atom": 9.9, "centre_eV": -0.52, "lower_mark_eV": -2.0, "upper_mark_eV": -0.1}, "Co 3d": {"electrons_per_atom": 6.6, "centre_eV": -5.54, "lower_mark_eV": -7.7, "upper_mark_eV": -1.9}, "F 2p": {"electrons_per_atom": 5.7, "centre_eV": -3.63, "lower_mark_eV": -5.9, "upper_mark_eV": -2.1}}, "shares_within_0.3_eV_of_the_valence_band_top_percent": {"Ag 4d": 81, "F 2p": 15, "Co 3d": 3, "Tl 6s": 1, "the rest": 1}, "shares_within_0.3_eV_of_the_conduction_band_bottom_percent": {"Co 3d": 86, "F 2p": 12, "Ag 4d": 1, "the rest": 1}, "shares_of_the_highest_filled_state_percent": {"Ag 4d": 81, "F 2p": 18, "the rest": 1}, "shares_of_the_lowest_empty_state_percent": {"Co 3d": 89, "F 2p": 11}, "other_spins_edge_below_the_valence_band_top_eV": 0.04, "other_spins_edge_above_the_conduction_band_bottom_eV": 0.15, "top_and_bottom_have_opposite_spins": false}, "structure": {"cell": {"a": 7.444, "c": 16.618}, "sites": [["Tl", "6c", 0, 0, 0.3863], ["Ag", "3a", 0, 0, 0], ["Co", "9d", 0.5, 0, 0.5], ["F", "18h", 0.1279, 0.8721, 0.1561], ["F", "18h", 0.1531, 0.8469, 0.7233]], "relaxed_in": "r²SCAN+U (U = 2.3 eV on Co)", "starting_structure": "a calculated one from the Alexandria database"}, "ground_state": {"method": "r²SCAN+U", "program": "our DFT code", "energy_above_hull_meV_per_atom": 61, "magnetic_order": "ferrimagnetic", "kind_of_order_is_decided_in_this_method": false}, "notes_on_the_results": {"notes": ["The remaining notes are on the crystal's structure and ground state.", "The magnetic order is undecided, since the lowest states are too close to rank with confidence.", "The gap depends on the order: in r²SCAN+U and on the same k-points, another state, with opposed spins and no net moment, has a gap that is 0.11 eV wider.", "In its magnetic order, a distortion shifts atoms by up to 0.03 Å, which is averaged out in the structure that is given.", "The electrons with a U may settle in several states, and this is the lowest that a search found in this cell."]}, "run_times": {"this_property": ["Our DFT code, r²SCAN+U single point with density of states (18 atoms, 4×4×4 k-mesh, 9×9×9 k-mesh for the density of states, spin-polarised): 1.9 min on 16 vCPUs (Intel Xeon)."]}}